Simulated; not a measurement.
{"material": "amorphous Si₈₆Ba₁₄ oxynitride with 57% N", "family": "silicate glasses and oxynitrides", "design": {"base": "Si", "second": "Ba", "second_percent": 14, "third": null, "third_percent": 0, "fourth": null, "fourth_percent": 0, "nitrogen": 57}, "nominal_atomic_percent": {"Ba": 5.72, "N": 33.71, "O": 25.43, "Si": 35.14}, "method": "One cell of this glass, which learned potentials quenched from the melt and DFT then relaxed. One cell's values scatter about the glass's. Springs kept the hot anions from pairing. So fast a quench leaves more disorder than a real glass has, and the composition may really crystallise or unmix. VASP then calculated the cells in r²SCAN+rVV10 at one k-point, without spin. A cell counts as relaxed if no force is over 0.15 eV/Å. A learned potential proposes how the ions follow a strain or a field, and directions in which it slides are pinned. That can leave one cell's modulus a fifth too high. The moduli are Voigt's averages, an upper bound. Neighbours are counted within 1.32 times the cation's usual distance to its three nearest anions, and their means are over the cations. The mean bond length averages each kind of bond's median. The formation energy is from the elements' crystals and molecules, whose runs had their own cutoff and k-meshes, with no correction. The electrons' responses are plain r²SCAN's. The spectrum is of independent electrons on a finer mesh, with the empty bands raised by HSE06's shift. Tauc's line is fitted where α is 30,000 to 200,000 per cm, and no gap is given where it ends well below the cells' lowest transitions. The index is at 633 nm, from ε∞ in a finite field, with that spectrum's dispersion.", "check_against_measurements": {"summary": "Against measurements on dense films and bulk glasses of oxides and oxynitrides, this method's mean error, and its root-mean-square error in a change, were: density 1% low and 5% (45 cases); Young's modulus 18% low and 21% (29 cases); index 1% high and 3% (34 cases); dielectric constant κ 3% low and 37% (76 cases); Tauc gap 13% low and 23% (31 cases, and 1 with no value). Over amorphous materials of all sorts, they were 1% high and 2% for 50 bond lengths, and 1% high and 13% for 53 coordination numbers. No formation energy or thermal conductivity was compared.", "properties": {"density": {"bar": "met", "least_change_taken_as_resolved": "12%"}, "Young's modulus": {"bar": "missed, with an error in a change of 21% (23% among films), against a bar of 11% and 64% for predicting no change", "least_change_taken_as_resolved": "26%"}, "refractive index": {"bar": "missed, with an error in a change of 4.1% among films, against a bar of 3.5% and 19% for predicting no change", "least_change_taken_as_resolved": "7%"}, "dielectric constant κ": {"bar": "missed, with an error in a change of 37% (45% among films), against a bar of 15% and 90% for predicting no change", "least_change_taken_as_resolved": "45%"}, "Tauc gap": {"bar": "missed, with an error in a change of 23%, against a bar of 9% and 39% for predicting no change", "least_change_taken_as_resolved": "26%"}, "mean bond length": {"bar": "missed, with an error in a change of 2.7% among films, against a bar of 2% and 22% for predicting no change", "least_change_taken_as_resolved": "4%"}, "mean coordination number": {"bar": "missed, with an error in a change of 13% (15% among films), against a bar of 10% and 69% for predicting no change", "least_change_taken_as_resolved": "17%"}}}, "atoms_in_the_cell": {"Ba": 5, "N": 34, "O": 26, "Si": 36}, "density_g_per_cm3": 3.369, "youngs_modulus_gpa": 162.293, "mean_coordination": 4.634, "mean_bond_length_angstrom": 1.993, "formation_energy_ev_per_atom": -1.926, "static_dielectric_constant": 8.381, "refractive_index": 1.85, "tauc_gap_ev": 4.866, "bulk_modulus_gpa": 108.655, "shear_modulus_gpa": 64.862, "electronic_dielectric_constant": 3.341, "hse06_gap_between_levels_at_gamma_ev": 4.736, "failures": [], "structure_from_the_learned_potential": {"cubic_cell_side_angstrom": 10.857, "positions_angstrom": {"Ba": [[1.682, 4.846, 1.092], [9.088, 9.294, 6.053], [5.79, 3.384, 6.471], [9.955, 3.004, 5.52], [4.348, 8.105, 0.883]], "N": [[8.157, 4.797, 7.083], [6.743, 0.902, 9.12], [6.128, 7.613, 3.221], [1.444, 4.225, 5.761], [5.402, 3.298, 9.804], [3.853, 5.599, 5.253], [3.222, 3.92, 8.183], [1.647, 9.211, 3.854], [0.967, 2.292, 7.756], [4.55, 10.745, 10.611], [5.416, 2.446, 3.547], [0.462, 0.013, 5.916], [2.557, 1.976, 10.242], [10.641, 8.922, 10.65], [4.206, 1.219, 8.276], [9.887, 4.164, 1.01], [8.28, 6.09, 2.54], [5.333, 5.432, 3.093], [0.765, 0.098, 8.841], [9.246, 1.015, 7.457], [3.261, 10.249, 6.126], [3.09, 3.597, 3.427], [6.523, 1.637, 1.023], [2.188, 0.824, 3.847], [1.631, 7.608, 1.623], [1.821, 10.439, 1.146], [5.349, 9.488, 7.807], [5.767, 10.108, 2.314], [6.448, 5.803, 0.586], [3.838, 5.609, 10.381], [4.255, 6.715, 7.834], [3.844, 1.253, 1.757], [8.612, 9.67, 9.094], [4.59, 7.987, 5.472]], "O": [[5.345, 0.615, 6.003], [10.512, 7.487, 3.645], [1.81, 6.079, 3.669], [6.371, 5.715, 5.347], [3.206, 2.264, 6.093], [10.068, 4.249, 9.115], [8.405, 6.188, 9.41], [6.454, 9.591, 5.032], [8.697, 6.8, 5.25], [6.101, 7.603, 9.597], [9.925, 4.821, 3.683], [0.439, 8.447, 7.942], [1.756, 6.135, 8.775], [7.005, 7.398, 7.184], [2.115, 8.831, 9.997], [1.912, 7.157, 6.375], [4.63, 3.829, 1.286], [10.54, 0.012, 2.824], [7.729, 3.522, 2.702], [8.061, 8.026, 0.384], [10.346, 6.205, 7.468], [8.123, 1.102, 3.162], [10.723, 2.141, 10.371], [8.131, 2.918, 10.135], [8.743, 10.487, 0.929], [8.296, 9.407, 3.313]], "Si": [[5.635, 7.797, 8.05], [5.315, 0.433, 1.294], [9.354, 6.396, 3.817], [0.113, 0.74, 7.357], [6.917, 2.108, 2.629], [1.261, 7.609, 3.265], [9.661, 3.383, 10.441], [3.466, 1.849, 3.308], [6.699, 2.204, 10.277], [1.888, 10.412, 5.144], [5.231, 10.842, 8.959], [9.21, 5.326, 8.277], [4.719, 3.912, 2.897], [3.861, 2.642, 9.197], [0.703, 9.342, 9.249], [5.026, 9.672, 5.967], [1.278, 8.844, 0.601], [3.54, 6.929, 6.274], [8.949, 10.684, 2.517], [5.216, 6.576, 4.452], [8.284, 0.33, 8.614], [1.327, 10.596, 2.799], [8.977, 9.286, 10.676], [6.611, 9.237, 3.425], [2.126, 3.272, 6.934], [3.329, 5.609, 8.815], [3.026, 0.637, 0.421], [2.476, 4.837, 4.586], [8.961, 4.516, 2.292], [6.619, 6.238, 2.302], [3.875, 0.892, 6.643], [5.135, 4.712, 0.036], [7.582, 6.145, 6.286], [7.335, 6.862, 10.384], [0.917, 6.921, 7.637], [1.077, 1.691, 9.388]]}}, "structure_relaxed_by_dft": {"cubic_cell_side_angstrom": 10.848, "positions_angstrom": {"Ba": [[1.696, 4.837, 1.106], [9.088, 9.28, 6.037], [5.787, 3.371, 6.447], [9.933, 3.024, 5.535], [4.342, 8.105, 0.9]], "N": [[8.132, 4.782, 7.094], [6.744, 0.896, 9.133], [6.125, 7.608, 3.215], [1.439, 4.229, 5.758], [5.398, 3.294, 9.796], [3.845, 5.606, 5.242], [3.22, 3.925, 8.177], [1.653, 9.199, 3.856], [0.973, 2.285, 7.748], [4.545, 10.735, 10.599], [5.398, 2.436, 3.537], [0.458, 0.018, 5.903], [2.553, 1.966, 10.226], [10.62, 8.888, 10.638], [4.221, 1.227, 8.26], [9.908, 4.137, 1.037], [8.28, 6.085, 2.543], [5.323, 5.43, 3.089], [0.746, 0.09, 8.823], [9.227, 1.034, 7.435], [3.266, 10.242, 6.115], [3.079, 3.592, 3.429], [6.517, 1.642, 1.027], [2.199, 0.814, 3.841], [1.631, 7.592, 1.62], [1.831, 10.409, 1.146], [5.357, 9.484, 7.798], [5.772, 10.114, 2.323], [6.451, 5.785, 0.586], [3.829, 5.608, 10.379], [4.249, 6.719, 7.826], [3.836, 1.244, 1.751], [8.618, 9.669, 9.074], [4.584, 7.988, 5.459]], "O": [[5.342, 0.621, 5.982], [10.507, 7.489, 3.655], [1.813, 6.072, 3.655], [6.367, 5.711, 5.343], [3.202, 2.267, 6.089], [10.07, 4.249, 9.126], [8.411, 6.2, 9.406], [6.462, 9.575, 5.029], [8.691, 6.788, 5.256], [6.086, 7.588, 9.596], [9.933, 4.823, 3.689], [0.407, 8.433, 7.925], [1.752, 6.133, 8.761], [7.0, 7.397, 7.182], [2.104, 8.818, 9.974], [1.903, 7.162, 6.364], [4.605, 3.837, 1.284], [10.538, 0.001, 2.811], [7.721, 3.524, 2.726], [8.034, 8.034, 0.39], [10.331, 6.179, 7.446], [8.127, 1.102, 3.165], [10.701, 2.118, 10.36], [8.122, 2.939, 10.139], [8.734, 10.49, 0.917], [8.3, 9.39, 3.302]], "Si": [[5.626, 7.795, 8.046], [5.311, 0.434, 1.29], [9.348, 6.397, 3.82], [0.108, 0.745, 7.342], [6.91, 2.105, 2.635], [1.264, 7.604, 3.262], [9.66, 3.373, 10.447], [3.468, 1.848, 3.301], [6.696, 2.208, 10.274], [1.89, 10.402, 5.143], [5.232, 10.834, 8.95], [9.2, 5.314, 8.28], [4.707, 3.912, 2.895], [3.858, 2.642, 9.186], [0.681, 9.326, 9.233], [5.031, 9.664, 5.961], [1.267, 8.824, 0.591], [3.533, 6.935, 6.262], [8.947, 10.673, 2.505], [5.211, 6.572, 4.446], [8.276, 0.336, 8.596], [1.336, 10.58, 2.793], [8.964, 9.281, 10.661], [6.614, 9.228, 3.42], [2.123, 3.277, 6.93], [3.327, 5.61, 8.809], [3.02, 0.627, 0.417], [2.472, 4.833, 4.58], [8.962, 4.51, 2.303], [6.617, 6.228, 2.301], [3.87, 0.893, 6.635], [5.129, 4.707, 0.031], [7.572, 6.138, 6.292], [7.327, 6.856, 10.383], [0.905, 6.91, 7.622], [1.071, 1.678, 9.379]]}}, "run_times": ["melt and quench on the learned potential PET-MAD-S 1.6 (with VASP's single points, to correct its pressure), 6 runs (100 to 103 atoms): 7,738 to 10,565 s each on 4 vCPUs (AMD EPYC).", "r²SCAN+rVV10 relaxation in VASP, 6 runs (100 to 103 atoms): 206 to 799 s each on 16 vCPUs (AMD EPYC, Intel Xeon).", "r²SCAN response to a field in VASP, 4 runs (100 to 103 atoms): 1,222 to 1,851 s each on 16 vCPUs (AMD EPYC).", "r²SCAN+rVV10 force constants in VASP, 4 runs (100 to 103 atoms): 320 to 706 s each on 16 vCPUs (AMD EPYC).", "r²SCAN+rVV10 elastic constants in VASP, 6 runs (100 to 103 atoms): 671 to 1,185 s each on 16 vCPUs (AMD EPYC, Intel Xeon).", "HSE06 levels in VASP, 4 runs (100 to 103 atoms): 178 to 261 s each on 16 vCPUs (AMD EPYC, Intel Xeon).", "r²SCAN optical spectrum in VASP, 4 runs (100 to 103 atoms): 519 to 590 s each on 16 vCPUs (AMD EPYC, Intel Xeon)."]}